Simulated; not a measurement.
{"formula": "BaScO2F", "space_group": "P4/mmm", "property": "refractive index and optical absorption", "method": {"name": "r²SCAN by independent particles, moved to HSE06's gap, without excitons, local fields, phonons or spin–orbit coupling", "program": "dft", "known_error": "In our tests on 54 crystals with direct gaps over 1.2 eV, it missed the refractive index measured below the gap by 3% on average, while Abbe numbers were about a quarter too high, and absorption near the edge was often only half the measured."}, "notes": ["The remaining notes are on the crystal's structure and ground state.", "The gap in r²SCAN is typically 20 to 30% too narrow, by our tests."], "structure": {"cell": {"a": 4.164, "c": 4.161}, "sites": [["Ba", "1a", 0, 0, 0], ["Sc", "1d", 0.5, 0.5, 0.5], ["O", "2e", 0, 0.5, 0.5], ["F", "1c", 0.5, 0.5, 0]], "relaxed_in": "r²SCAN", "starting_structure": "a calculated one from the Alexandria database"}, "values": {"refractive_index_at_long_wavelengths": 1.89, "electronic_permittivity": 3.57, "refractive_index_at_589_nm": 1.92, "refractive_index_at_589_nm_by_polarisation": {"across c": 1.95, "along c": 1.85}, "birefringence_at_long_wavelengths": 0.092, "birefringence_at_589_nm": 0.102, "abbe_number": 41, "onset_of_direct_absorption_at_1_per_μm_eV": 5.51, "onset_above_band_gap_eV": 0.67, "onset_of_direct_absorption_at_10_per_μm_eV": 5.99, "direct_absorption_at_589_nm_per_μm": 0, "efficiency_of_an_ideal_solar_cell_0.5_μm_thick_by_direct_absorption_percent": 0.0}, "ground_state": {"method": "r²SCAN", "program": "dft", "energy_above_hull_meV_per_atom": 75, "magnetic_order": "none"}, "notes_on_the_results": {"notes": ["Every transition is moved up by 1.26 eV, which makes the least direct gap 5.25 eV, as in HSE06. The band gap in HSE06 is 4.84 eV, and without phonons nothing is absorbed between the two.", "The transition across r²SCAN's least direct gap, at Γ, is weak: its Kane energy 2|p|²/m is 0.01 eV, as a mean over polarisations (0.00 across c and 0.04 along c). Several states lie at each end, and the Kane energy is summed over those at one end. The first transition at that point whose mean Kane energy is 1 eV or more lies 0.24 eV higher.", "Some polarisation reaches 1 per μm at 5.50 eV, and at 6.10 eV all of them do, a spread of 0.60 eV. By axis, it is first reached at 5.50 eV across c and 6.10 eV along c.", "Up to 12 eV, the mean ε₂, smoothed, has peaks of 4.3 at 7.5 eV and 5.1 at 9.2 eV.", "The onsets share the error of HSE06's gap. In our tests on crystals other than halides to which it gave 4 to 6 eV, HSE06 missed 14 measured band gaps by 0.4 eV on average, nearly always too narrow, and 28 edges of absorption by as much, either way."]}, "run_times": {"this_property": ["HSE06 single point with band energies (5 atoms, 5×5×5 k-mesh, bands at 3 k-points): 7 s on 16 vCPUs (AMD EPYC).", "r²SCAN single point with independent-particle optics, 2 runs (5 atoms, 250 k-points): 6 s (1 k-point for the optics, 20 empty bands) and 71 s (27 empty bands) on 4 vCPUs (AMD EPYC).", "Together these used 7.0 vCPU-minutes."]}}